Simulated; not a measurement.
{"formula": "Sr2MnCl6", "space_group": "P2_1/c", "property": "refractive index and optical absorption", "method": {"name": "r²SCAN+U+rVV10 by independent particles, moved to HSE06's gap, without excitons, local fields, phonons or spin–orbit coupling", "program": "dft", "known_error": "We have no test on magnets, and in our tests on 54 other crystals with direct gaps over 1.2 eV, it missed the refractive index measured below the gap by 3% on average."}, "notes": ["In a magnet one shift for all transitions is crude, and those within an ion's own shell, which colour many such crystals, are missing.", "The onsets share the error of HSE06's gap. We have no test on such salts of divalent manganese, and in our tests on ten ionic halides without moments, to which it gave 4 to 6 eV, HSE06 was 1.1 to 2.6 eV narrower than the measured band gap.", "Coordinates of k are in the reciprocal axes of the conventional cell.", "The remaining notes are on the crystal's structure and ground state.", "In our tests on five chlorides and bromides, the gap in r²SCAN with a U was up to 1.5 eV too narrow.", "r²SCAN+U+rVV10 can choose the wrong magnetic order, or give one to a crystal that really has none."], "structure": {"cell": {"a": 6.454, "b": 7.562, "c": 11.135, "beta": 123.82}, "sites": [["Sr", "4e", 0.2846, 0.1092, 0.7451], ["Mn", "2a", 0, 0, 0], ["Cl", "4e", 0.1395, 0.0307, 0.2562], ["Cl", "4e", 0.2144, 0.697, 0.0568], ["Cl", "4e", 0.3837, 0.1672, 0.0566]], "relaxed_in": "r²SCAN+U+rVV10 (U = 1.7 eV on Mn)", "starting_structure": "a calculated one from the Alexandria database"}, "values": {"refractive_index_at_long_wavelengths": 1.77, "electronic_permittivity": 3.12, "refractive_index_at_589_nm": 1.79, "refractive_index_at_589_nm_by_polarisation": {"at 14° from a": 1.78, "at 48° from c": 1.79, "along b": 1.8}, "birefringence_at_long_wavelengths": 0.018, "birefringence_at_589_nm": 0.019, "abbe_number": 46, "onset_of_direct_absorption_at_1_per_μm_eV": 5.59, "onset_above_band_gap_eV": 0.38, "onset_of_direct_absorption_at_10_per_μm_eV": 6.74, "direct_absorption_at_589_nm_per_μm": 0, "efficiency_of_an_ideal_solar_cell_0.5_μm_thick_by_direct_absorption_percent": 0.0}, "ground_state": {"method": "r²SCAN+U+rVV10", "program": "dft", "energy_above_hull_meV_per_atom": 3, "magnetic_order": "antiferromagnetic"}, "notes_on_the_results": {"notes": ["Every transition is moved up by 0.86 eV, which makes the least direct gap 5.25 eV, as in HSE06. The band gap in HSE06 is 5.21 eV, and without phonons nothing is absorbed between the two.", "The transition across r²SCAN+U+rVV10's least direct gap, at the zone-boundary point k = (0.5, 0, −0.5), is weak: its Kane energy 2|p|²/m is 0.03 eV, as a mean over polarisations. The first transition at that point whose mean Kane energy is 1 eV or more lies 2.19 eV higher.", "Direct absorption that is under 1 per μm, but can still matter in a thick piece, begins at the least direct gap of 5.25 eV.", "The polarisations' onsets lie close together: their spread, from where one reaches 1 per μm to where all do, is 0.01 eV.", "Up to 12 eV, the mean ε₂, smoothed by 0.1 eV, has a peak of 6.0 at 9.2 eV."]}, "run_times": {"this_property": ["HSE06 single point with band energies (18 atoms, 12 k-points, bands at 7 k-points, spin-polarised): 44 s on 16 vCPUs (Intel Xeon 6975P-C).", "r²SCAN+U+rVV10 single point with independent-particle optics (18 atoms, 96 k-points, 48-point k-mesh for the optics, 190 bands, k·p interpolation between the k-points, spin-polarised): 4.4 min on 16 vCPUs (Intel Xeon).", "r²SCAN+U+rVV10 single point with independent-particle optics (18 atoms, 96 k-points, 1 k-point for the optics, 72 empty bands, spin-polarised): 2.1 min on 16 vCPUs (Intel Xeon).", "Together these used 1.9 vCPU-hours."]}}